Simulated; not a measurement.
{"formula": "Y2Cu2Al", "space_group": "P4/mbm", "property": "orbital make-up of the electronic states", "method": {"name": "r²SCAN, with Löwdin's projections of the states", "program": "our DFT code", "known_error": "In our tests on 61 crystals, our DFT code and VASP agreed within 0.05 eV on a centre and 1 point on a share nine times in ten, but another choice of orbitals often changes a share by 10 to 60% of itself, and typically moves a centre by 0.1 eV, or by 0.3 for an early metal's d and 0.7 for a metal's p."}, "notes": ["Our DFT code projects the states on free atoms' orbitals, made orthogonal by Löwdin's method, and our own script averages over energy, so counts and shares are approximate.", "A shell's centre is the mean energy of the middle 80% of its filled states, over all its element's atoms, and its marks are the means around their 10% and 90% points. Its count includes its share of the bonds, so a formally empty shell has one too.", "Energies are from the Fermi level, and states are counted down to −12 eV, or −17 for Y 4d and Al 3p. A shell may have gaps between its marks, so its centre is a mean and needn't be a level. Weight in a distant band can pull a mark far out, and the centre too.", "Densities of states are of both spins, and are converged to about 5%, except beside narrow peaks and in dips. Those at the Fermi level are averaged over about 0.1 eV, so beside a steep edge they take in its tail.", "The rest of the states lies in shells that aren't named, such as most elements' outer s, or in no orbital, as between the atoms. Most metals' empty p shells aren't projected on, so their neighbours' counts and shares take in part of that weight.", "The d shell of Y is wide enough to take in part of the neighbours' states, so its weight in the filled states and at the Fermi level can be too high."], "structure": {"cell": {"a": 7.289, "c": 3.789}, "sites": [["Y", "4g", 0.1771, 0.6771, 0], ["Cu", "4h", 0.378, 0.878, 0.5], ["Al", "2b", 0, 0, 0.5]], "relaxed_in": "r²SCAN", "starting_structure": "a calculated one from the Open Quantum Materials Database"}, "values": {"filled_shells": {"Y 4d": {"electrons_per_atom": 2.2, "centre_eV": -2.11, "lower_mark_eV": -4.7, "upper_mark_eV": -0.2}, "Cu 3d": {"electrons_per_atom": 9.7, "centre_eV": -3.42, "lower_mark_eV": -3.9, "upper_mark_eV": -2.8}, "Al 3p": {"electrons_per_atom": 2.5, "centre_eV": -1.99, "lower_mark_eV": -4.6, "upper_mark_eV": -0.4}}, "states_at_the_fermi_level_per_eV_per_atom": 0.74, "mean_states_per_eV_per_atom_in_ranges_from_the_fermi_level": {"−1.5 to 0 eV": 0.56, "−0.3 to 0 eV": 0.74, "0 to 0.3 eV": 0.73, "0 to 1.5 eV": 0.63}, "shares_at_the_fermi_level_percent": {"Y 4d": 58, "Al 3p": 15, "Cu 3d": 5, "the rest": 21}, "states_at_the_fermi_level_per_eV_per_atom_of_its_element": {"Y 4d": 1.08, "Cu 3d": 0.097, "Al 3p": 0.57}}, "ground_state": {"method": "r²SCAN", "program": "our DFT code", "energy_above_hull_meV_per_atom": 37, "magnetic_order": "none"}, "repeats": [{"of": "the analysis of the shells", "report": ["Our own script projected VASP's r²SCAN states of our DFT code's structure on free atoms' orbitals, made orthogonal by Löwdin's method, so counts and shares are approximate.", "Filled states per atom, of the shells that this analysis covers, with their centre, and in brackets their mean energies around the 10% and the 90% mark: Y 4d, 2.2 electrons at −2.11 eV (−4.74 to −0.21); Cu 3d, 9.7 electrons at −3.44 eV (−3.95 to −2.82); Al 3p, 2.4 electrons at −1.93 eV (−4.44 to −0.36).", "Energies are from the Fermi level, and states are counted down to −12 eV, or −17 for Y 4d and Al 3p. A shell may have gaps between its marks, and a little weight in a distant band can pull either one far out. The d shell of Y is wide enough to take in part of its neighbours' states, so its count can be too high."]}, {"of": "the analysis of the Fermi level", "report": ["Our own script projected VASP's r²SCAN states of our DFT code's structure on free atoms' orbitals, made orthogonal by Löwdin's method, so counts and shares are approximate.", "States at the Fermi level, per eV and per atom of each element: Y 4d 1.120, Cu 3d 0.100 and Al 3p 0.582. So the states there are 58% Y 4d, 5% Cu 3d, 15% Al 3p and 21% in other orbitals. The d shell of Y is wide enough to take in part of its neighbours' states, so its share can be too high.", "All the states, of both spins, per eV and atom: 0.767 at the Fermi level. Below it they average 0.740 over 0.3 eV and 0.565 over 1.5 eV, and above it 0.734 and 0.634.", "Within 1.5 eV of the Fermi level, and averaged over about 0.1 eV, that density is highest (0.97) at +1.15 eV, and stays above half of that from +0.88 to +1.43 eV. It is lowest (0.35) at the upper end of that range."]}], "notes_on_the_results": {"notes": ["Within 1.5 eV of the Fermi level the density of states, per eV and atom and averaged over about 0.1 eV, is highest (0.97) at +1.15 eV. It stays above half of that from +0.88 to +1.43 eV. Within 1.5 eV of the Fermi level it is lowest (0.35) at the upper end of that range.", "The remaining notes are on the crystal's structure and ground state.", "Another structure of this formula, one from Alexandria in space group Immm, lies 25 meV per atom below the crystal."]}, "run_times": {"this_property": ["Our DFT code, r²SCAN single point with density of states (10 atoms, 225 k-points, 1,377-point k-mesh for the density of states): 11 s on 16 vCPUs (AMD EPYC)."]}}